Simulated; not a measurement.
{"formula": "Sc2CoCuGa4", "space_group": "Amm2", "property": "electric field gradients and quadrupole couplings", "method": {"name": "r²SCAN", "program": "dft", "known_error": "In our tests on 74 crystals, 83 quadrupole couplings of various elements lay typically 10% from the measured ones, and within 25% four times in five, though small ones can be far off."}, "notes": ["The gradients are for atoms at rest. Vzz is the tensor's principal value of largest size. A coupling is the size of eQVzz/h, for the isotope's tabulated quadrupole moment Q (Stone, IAEA, INDC(NDS)-0833, 2021). A site's number counts its element's sites in the structure's order."], "caution": "Some of these results are doubtful; see the notes after them.", "values": {"sites": {"Sc1": {"Vzz_1e21_V_per_m2": -3.04, "asymmetry": 0.69, "isotope": "45Sc", "quadrupole_coupling_size_MHz": 16.2, "highest_NQR_line_MHz": 3.29}, "Sc2": {"Vzz_1e21_V_per_m2": -0.98, "asymmetry": 0.58, "isotope": "45Sc", "quadrupole_coupling_size_MHz": 5.24, "highest_NQR_line_MHz": 1.08}, "Co": {"Vzz_1e21_V_per_m2": 3.86, "asymmetry": 0.28, "isotope": "59Co", "quadrupole_coupling_size_MHz": 39.2, "highest_NQR_line_MHz": 8.32}, "Cu": {"Vzz_1e21_V_per_m2": 2.95, "asymmetry": 0.37, "Vzz_axis": "along a", "isotope": "63Cu", "quadrupole_coupling_size_MHz": 15.7, "highest_NQR_line_MHz": 8.03}, "Ga1": {"Vzz_1e21_V_per_m2": 7.04, "asymmetry": 0.44, "isotope": "69Ga", "quadrupole_coupling_size_MHz": 29.1, "highest_NQR_line_MHz": 15.0}, "Ga2": {"Vzz_1e21_V_per_m2": 3.95, "asymmetry": 0.84, "isotope": "69Ga", "quadrupole_coupling_size_MHz": 16.3, "highest_NQR_line_MHz": 9.07}}}, "structure": {"cell": {"a": 6.445, "b": 4.014, "c": 9.587}, "sites": [["Sc", "2a", 0, 0, 0], ["Sc", "2b", 0.5, 0, 0.1503], ["Co", "2a", 0, 0, 0.2796], ["Cu", "2b", 0.5, 0, 0.8656], ["Ga", "4c", 0.1961, 0, 0.709], ["Ga", "4c", 0.2976, 0, 0.4359]], "relaxed_in": "r²SCAN", "starting_structure": "a calculated one from the Open Quantum Materials Database"}, "ground_state": {"method": "r²SCAN", "program": "dft", "energy_above_hull_meV_per_atom": 0, "magnetic_order": "none"}, "notes_on_the_results": {"notes": ["By Löwdin's projections, Cu's d orbitals hold 9.66 electrons, and dxy + dx²−y² − (dxz + dyz)/2 − dz² is 0.00, with z along the axis of Vzz. These counts move charge from anions to cations, so they compare only between sites with like neighbours, and to about 0.03 electron. A positive imbalance makes Vzz more positive, but uneven p orbitals, which aren't counted, often outweigh it.", "At Sc1, Sc2, Co, Ga1 and Ga2, a coarser mesh of k-points may change the gradient by up to a quarter, or by 0.04 × 10²¹ V/m² where it is small.", "Where the asymmetry is near 1, Vzz's sign and axis say little."]}, "run_times": {"this_property": ["r²SCAN single point with electric field gradients, 2 runs (8 atoms): 29 s (1,470 k-points) and 56 s (3,240 k-points) on 16 vCPUs (AMD EPYC).", "r²SCAN single point (8 atoms, 800 k-points): 77 s on 4 vCPUs (AMD EPYC).", "Together these used 28 vCPU-minutes."]}}